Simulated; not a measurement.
{"material": "amorphous Al₇₀Sr₃₀ oxide", "family": "amorphous high-κ oxides", "design": {"base": "Al", "second": "Sr", "second_percent": 30, "third": null, "third_percent": 0, "fourth": null, "fourth_percent": 0, "nitrogen": 0}, "nominal_atomic_percent": {"Al": 29.79, "O": 57.45, "Sr": 12.77}, "method": "One cell of this glass, which learned potentials quenched from the melt and DFT then relaxed. One cell's values scatter about the glass's. Springs kept the hot anions from pairing. So fast a quench leaves more disorder than a real glass has, and the composition may really crystallise or unmix. VASP then calculated the cells in r²SCAN+rVV10 at one k-point, without spin. A learned potential proposes how the ions follow a strain or a field, and directions in which it slides are pinned. That can leave one cell's modulus a fifth too high. The moduli are Voigt's averages, an upper bound. Neighbours are counted within 1.32 times the cation's usual distance to its three nearest anions, and their means are over the cations. The mean bond length averages each kind of bond's median. The formation energy is from the elements' crystals and molecules, with no correction. The electrons' responses are plain r²SCAN's. The spectrum is of independent electrons on a finer mesh, with the empty bands raised by HSE06's shift. Tauc's line is fitted where α is 30,000 to 200,000 per cm, and no gap is given where it ends well below the cells' lowest transitions. The index is at 633 nm, from ε∞ in a finite field, with that spectrum's dispersion.", "check_against_measurements": {"summary": "Against measurements on dense films and bulk glasses of oxides and oxynitrides, this method's mean error, and its root-mean-square error in a change, were: density 1% low and 5% (45 cases); Young's modulus 18% low and 21% (29 cases); index 1% high and 3% (34 cases); dielectric constant κ 3% low and 37% (76 cases); Tauc gap 13% low and 23% (31 cases, and 1 with no value). Over amorphous materials of all sorts, they were 1% high and 2% for 50 bond lengths, and 1% high and 13% for 53 coordination numbers. No formation energy or thermal conductivity was compared.", "properties": {"density": {"bar": "met", "least_change_taken_as_resolved": "12%"}, "Young's modulus": {"bar": "missed, with an error in a change of 21% (23% among films), against a bar of 11% and 64% for predicting no change", "least_change_taken_as_resolved": "26%"}, "refractive index": {"bar": "missed, with an error in a change of 4.1% among films, against a bar of 3.5% and 19% for predicting no change", "least_change_taken_as_resolved": "7%"}, "dielectric constant κ": {"bar": "missed, with an error in a change of 37% (45% among films), against a bar of 15% and 90% for predicting no change", "least_change_taken_as_resolved": "57%"}, "Tauc gap": {"bar": "missed, with an error in a change of 23%, against a bar of 9% and 39% for predicting no change", "least_change_taken_as_resolved": "26%"}, "mean bond length": {"bar": "missed, with an error in a change of 2.7% among films, against a bar of 2% and 22% for predicting no change", "least_change_taken_as_resolved": "4%"}, "mean coordination number": {"bar": "missed, with an error in a change of 13% (15% among films), against a bar of 10% and 69% for predicting no change", "least_change_taken_as_resolved": "17%"}}}, "atoms_in_the_cell": {"Al": 30, "O": 58, "Sr": 13}, "density_g_per_cm3": 3.558, "youngs_modulus_gpa": 96.675, "mean_coordination": 4.977, "mean_bond_length_angstrom": 2.125, "formation_energy_ev_per_atom": -3.272, "static_dielectric_constant": 10.376, "refractive_index": 1.684, "tauc_gap_ev": 5.304, "bulk_modulus_gpa": 70.992, "shear_modulus_gpa": 37.97, "electronic_dielectric_constant": 2.786, "hse06_gap_between_levels_at_gamma_ev": 4.897, "failures": [], "structure_from_the_learned_potential": {"cubic_cell_side_angstrom": 11.034, "positions_angstrom": {"Al": [[3.91, 10.47, 1.903], [8.431, 6.052, 8.074], [6.44, 6.009, 3.341], [4.13, 9.778, 5.402], [4.127, 7.102, 1.224], [8.197, 8.822, 9.392], [4.26, 1.545, 4.553], [2.269, 4.913, 0.289], [10.385, 10.102, 4.093], [7.748, 2.403, 10.533], [4.857, 4.39, 5.517], [2.656, 3.347, 3.182], [3.97, 6.847, 4.379], [1.782, 8.445, 7.18], [10.307, 3.083, 8.067], [4.126, 1.974, 7.455], [9.252, 1.667, 5.123], [10.753, 2.278, 2.967], [1.333, 0.884, 0.577], [0.094, 10.655, 9.062], [9.005, 7.787, 3.063], [8.317, 3.466, 2.264], [10.102, 7.74, 5.863], [6.453, 3.745, 8.035], [6.415, 10.523, 11.002], [10.691, 3.409, 0.06], [5.551, 10.309, 8.175], [6.469, 1.535, 5.949], [2.031, 2.968, 9.27], [2.097, 8.966, 3.905]], "O": [[9.659, 7.462, 1.491], [6.286, 5.371, 4.961], [7.904, 0.64, 5.461], [2.989, 0.461, 0.819], [7.491, 9.099, 11.004], [8.703, 7.118, 9.412], [5.112, 10.389, 9.837], [5.646, 0.964, 7.51], [8.659, 7.04, 6.629], [6.463, 3.231, 9.68], [9.645, 9.76, 9.254], [10.579, 0.83, 4.311], [9.967, 6.909, 4.276], [9.392, 2.992, 9.93], [10.041, 2.602, 6.346], [2.469, 7.48, 8.492], [0.608, 9.341, 3.149], [4.769, 3.686, 7.31], [1.255, 9.888, 8.038], [2.506, 6.583, 0.694], [7.105, 9.419, 8.129], [2.349, 9.293, 5.675], [9.595, 4.786, 7.895], [2.335, 7.212, 3.875], [4.912, 8.349, 4.672], [7.285, 7.532, 3.223], [3.038, 4.261, 9.903], [0.537, 7.217, 6.693], [0.958, 3.312, 3.691], [1.082, 2.394, 10.679], [3.359, 10.203, 3.598], [4.532, 9.426, 7.117], [7.574, 0.675, 10.323], [7.404, 2.826, 6.895], [8.982, 9.589, 3.187], [2.826, 3.961, 1.59], [0.497, 4.959, 11.03], [0.783, 10.562, 10.65], [3.845, 8.824, 1.328], [0.084, 1.062, 1.763], [3.415, 4.248, 4.472], [7.6, 5.002, 2.528], [10.247, 9.479, 5.713], [7.316, 2.623, 1.172], [5.547, 2.705, 4.98], [5.626, 10.952, 1.522], [3.037, 1.684, 8.736], [10.724, 1.199, 8.379], [8.99, 2.762, 3.766], [4.051, 6.069, 6.025], [0.961, 3.724, 8.102], [10.0, 3.47, 1.665], [6.768, 5.5, 7.986], [5.272, 0.158, 5.027], [5.226, 6.633, 10.997], [4.776, 6.361, 2.806], [3.629, 1.89, 3.014], [3.232, 1.62, 5.978]], "Sr": [[4.672, 2.406, 0.701], [0.285, 6.41, 9.11], [9.851, 9.907, 0.893], [0.566, 6.344, 2.325], [1.653, 5.001, 5.926], [2.935, 9.397, 10.089], [6.652, 9.916, 3.486], [8.418, 0.516, 7.975], [4.31, 5.972, 8.87], [1.096, 0.701, 6.364], [7.538, 6.578, 0.476], [8.606, 4.679, 5.422], [6.222, 7.543, 6.481]]}}, "structure_relaxed_by_dft": {"cubic_cell_side_angstrom": 11.032, "positions_angstrom": {"Al": [[3.914, 10.473, 1.909], [8.439, 6.05, 8.072], [6.439, 6.01, 3.346], [4.129, 9.774, 5.402], [4.125, 7.103, 1.23], [8.198, 8.819, 9.387], [4.244, 1.54, 4.553], [2.273, 4.924, 0.284], [10.382, 10.115, 4.085], [7.749, 2.403, 10.53], [4.849, 4.389, 5.522], [2.647, 3.359, 3.183], [3.962, 6.832, 4.385], [1.792, 8.439, 7.177], [10.316, 3.083, 8.06], [4.129, 1.967, 7.461], [9.243, 1.676, 5.123], [10.741, 2.284, 2.972], [1.328, 0.869, 0.585], [0.1, 10.65, 9.06], [9.006, 7.786, 3.059], [8.313, 3.471, 2.262], [10.107, 7.75, 5.866], [6.458, 3.737, 8.018], [6.416, 10.523, 11.011], [10.697, 3.392, 0.06], [5.544, 10.313, 8.177], [6.465, 1.526, 5.935], [2.046, 2.952, 9.277], [2.098, 8.969, 3.898]], "O": [[9.666, 7.463, 1.486], [6.283, 5.37, 4.966], [7.906, 0.628, 5.459], [2.987, 0.452, 0.818], [7.493, 9.098, 11.001], [8.702, 7.118, 9.413], [5.117, 10.386, 9.844], [5.649, 0.963, 7.508], [8.664, 7.049, 6.633], [6.458, 3.197, 9.654], [9.649, 9.754, 9.247], [10.572, 0.842, 4.304], [9.962, 6.911, 4.282], [9.398, 2.981, 9.922], [10.051, 2.615, 6.337], [2.467, 7.476, 8.498], [0.613, 9.363, 3.145], [4.77, 3.678, 7.305], [1.261, 9.883, 8.034], [2.5, 6.599, 0.683], [7.1, 9.421, 8.13], [2.349, 9.287, 5.67], [9.608, 4.787, 7.894], [2.334, 7.216, 3.862], [4.906, 8.336, 4.679], [7.285, 7.533, 3.214], [3.052, 4.248, 9.914], [0.542, 7.216, 6.692], [0.944, 3.338, 3.688], [1.09, 2.378, 10.68], [3.37, 10.206, 3.605], [4.52, 9.432, 7.122], [7.585, 0.669, 10.337], [7.407, 2.821, 6.873], [8.982, 9.587, 3.183], [2.819, 3.982, 1.595], [0.501, 4.945, 11.024], [0.783, 10.544, 10.652], [3.855, 8.824, 1.341], [0.074, 1.069, 1.761], [3.407, 4.262, 4.472], [7.614, 5.014, 2.542], [10.252, 9.49, 5.708], [7.301, 2.652, 1.16], [5.531, 2.703, 4.983], [5.628, 10.956, 1.531], [3.07, 1.67, 8.769], [10.725, 1.192, 8.371], [8.979, 2.762, 3.762], [4.045, 6.064, 6.036], [0.976, 3.709, 8.11], [9.995, 3.471, 1.661], [6.777, 5.49, 7.975], [5.271, 0.161, 5.035], [5.217, 6.637, 10.992], [4.776, 6.355, 2.804], [3.608, 1.895, 3.016], [3.222, 1.615, 5.989]], "Sr": [[4.651, 2.412, 0.663], [0.293, 6.417, 9.119], [9.83, 9.914, 0.888], [0.565, 6.326, 2.321], [1.611, 4.986, 5.921], [2.942, 9.385, 10.094], [6.647, 9.907, 3.496], [8.417, 0.521, 7.975], [4.311, 5.969, 8.863], [1.084, 0.675, 6.35], [7.529, 6.595, 0.48], [8.63, 4.698, 5.415], [6.224, 7.546, 6.488]]}}, "run_times": ["melt and quench on the learned potential PET-MAD-S 1.6 (with VASP's single points, to correct its pressure), 6 runs (99 to 101 atoms): 5,069 to 7,021 s each on 4 vCPUs (AMD EPYC).", "r²SCAN+rVV10 relaxation in VASP, 6 runs (99 to 101 atoms): 254 to 1,043 s each on 16 vCPUs (AMD EPYC).", "r²SCAN response to a field in VASP, 4 runs (101 atoms): 676 to 1,457 s each on 16 vCPUs (AMD EPYC, Intel Xeon).", "r²SCAN+rVV10 force constants in VASP, 4 runs (101 atoms): 558 to 735 s each on 16 vCPUs (AMD EPYC).", "r²SCAN+rVV10 elastic constants in VASP, 6 runs (99 to 101 atoms): 928 to 1,459 s each on 16 vCPUs (AMD EPYC).", "HSE06 levels in VASP, 4 runs (101 atoms): 127 to 290 s each on 16 vCPUs (AMD EPYC).", "r²SCAN optical spectrum in VASP, 4 runs (101 atoms): 569 to 758 s each on 16 vCPUs (AMD EPYC)."]}